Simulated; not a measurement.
{"formula": "Cr3PdB3", "space_group": "Cmcm", "property": "plasma frequency and Fermi velocity", "method": {"name": "r²SCAN", "program": "The DFT code and BoltzTraP2 26.3.1", "known_error": "In our tests on 28 metals, its plasma frequencies missed the measured ones by 13% in the median and were mostly too high, most of all in the magnets Fe and FeSn, at 1.7 and 2.6 times the measured."}, "notes": ["BoltzTraP2 interpolated the bands from 258 irreducible k-points. The sums over the Fermi surface are at 300 K, without spin–orbit coupling. The plasma frequency is Drude's, unscreened. All electrons are taken to have one mean free path λ, which isn't calculated. Correlations that make electrons heavier are left out.", "These are the figures of the magnetic order that is given, and can change much with that order.", "The remaining notes are on the crystal's structure and ground state.", "r²SCAN puts the magnetic metals Cr, Fe and Co too low in energy beside many of their compounds, so one that has been made can seem unstable, most of all where that element is among its competing phases.", "r²SCAN can give a metal moments that are too large, or that the real one lacks, and can choose the wrong order."], "values": {"plasma_frequency_eV": 2.83, "rms_fermi_velocity_1e5_m_per_s": 3.01, "resistivity_times_mean_free_path_1e-16_ohm_m2": 19.1, "lowest_plasma_frequency_eV": 1.41, "highest_plasma_frequency_eV": 4.16, "resistivity_times_mean_free_path_along_best_axis_1e-16_ohm_m2": 9.2, "resistivity_times_mean_free_path_along_worst_axis_1e-16_ohm_m2": 61.9}, "structure": {"cell": {"a": 3.176, "b": 8.191, "c": 10.811}, "sites": [["Cr", "4c", 0, 0.0037, 0.25], ["Cr", "8f", 0, 0.2906, 0.1189], ["Pd", "4a", 0, 0, 0], ["B", "4c", 0, 0.7155, 0.25], ["B", "8f", 0, 0.4038, 0.6168]], "relaxed_in": "r²SCAN", "starting_structure": "a guess, made by putting other elements into a known structure and scaling its cell"}, "ground_state": {"method": "r²SCAN", "program": "dft", "energy_above_hull_meV_per_atom": 191, "magnetic_order": "antiferromagnetic"}, "notes_on_the_results": {"notes": ["The plasma frequency is 4.16 eV along a, 2.16 along b and 1.41 along c, with a root mean square of 2.83. On their own k-mesh, these sums have 0.34 states per eV and atom at the Fermi level.", "The resistivity times λ is 9.20 × 10⁻¹⁶ Ω m² along a, 30.6 along b and 61.9 along c, with a harmonic mean of 19.1."]}, "run_times": {"this_property": ["r²SCAN single point with band energies, 3 runs (14 atoms, 648 k-points, spin-polarised): from 33 s (bands at 96 k-points) to 63 s (bands at 320 k-points) on 16 vCPUs (AMD EPYC), summing to 2.5 min.", "BoltzTraP2, band interpolation and Boltzmann transport, 2 runs (14 atoms, 12 bands): 3 s (96 irreducible k-points) and 4 s (258 irreducible k-points) on 4 vCPUs (AMD EPYC).", "Together these used 40 vCPU-minutes."]}}